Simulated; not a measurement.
{"step": "cyclo[C(CH3)CH2CH2CHCH]* → MeCpH* + H*", "abbreviations": {"MeCpH": "1-methylcyclopentadiene, C6H8"}, "face": "HfN(100)", "about": "Part of a network of reactions for the thermal atomic layer deposition of HfN on itself. The slab was cut from the crystal at rev-vdW-DF2's lattice (a = 4.529 Å), and is 6.9 Å thick, with its lowest 50% of atoms held and Hf and N outermost. In rev-vdW-DF2 it had the lowest surface energy of 6 endings with the film's own formula, of 6 low-index faces that aren't polar, each in its smallest cell. In rev-vdW-DF2's tests of this slab with Cl, CO and an adatom, a finer k-mesh than the energies' moved an energy of adsorption by up to 0.02 eV (1.1%), a wider cell (where the site was the same) by 0.01 eV (0.6%), and more held layers by 0.07 eV (3.0%), where the percentages are of those energies' mean size. Its low work function can bring the program's warning of density in the vacuum, but 7.5 Å more vacuum moved the energies of NH₃, NH₂ and Br by at most 0.001 eV (0.1% of their binding). Vibrations are taken on a rigid slab, so by the reduced mass the stretch of a bond to one of its N, other than H's, can be a quarter or more too low.", "method": "Plane-wave PAW DFT in our DFT code. rev-vdW-DF2 made the structures and vibrations, from starts that learned potentials proposed, and r²SCAN+rVV10, optB88-vdW and RPBE are single points on those structures. optB88-vdW is close kin to rev-vdW-DF2, so their agreement shows little, and RPBE has no dispersion, so it binds large fragments too weakly. A star marks what is adsorbed. Each fragment is alone in its cell on a clean face, where a film that grows is crowded and rough. Energies are electronic, with no zero-point energy unless they say so. The slab is Hf40N40, with its lowest 40 atoms held, in a cell of 1.03 nm² by 25 Å, with a dipole correction. Its k-mesh is 2×2 shifted for structures and 3×3 for energies, which are extrapolated from a Gaussian smearing of 0.2 eV. Each energy had a search for lower electronic states. rev-vdW-DF2's also tested for a magnet, and the other methods have spin only where it found one. Wavenumbers are with the slab held still, so by the reduced mass the stretch of a bond to one of its atoms is too low, by up to about half where that atom is much the lighter. Reactants and products are each at their lowest found, and apart, from runs that aren't among those timed here. Atoms count as bonded within 1.22 times the sum of their covalent radii plus 0.1 Å, and hollows of different stacking aren't told apart.", "search": "The learned potential PET-MAD began 18 scans and 40 guesses with the bonds half made, and refined the lowest, which it also tried at 24 other places. Another learned potential climbed from 32 copies of the lowest tops. DFT tried 4 of the lowest paths, and a lower one may exist. Moves between sites and conformers are taken to be faster than the step. One calculator jumped between all these structures, which is the likely cause of any warning on its trajectory's energy.", "known_errors": ["Against 15 barriers of small molecules on Ru, Rh, Ir and NiAl, derived from measurements (three are those of functionals that match molecular beams, one of them RPBE), the mean absolute error was 0.41 eV (46% of the mean size) in rev-vdW-DF2, 0.50 (55%) in r²SCAN+rVV10, 0.35 (39%) in optB88-vdW and 0.16 (18%) in RPBE. On average rev-vdW-DF2 put the 7 from the gas 0.56 eV (77%) too low, the 5 splittings on the surface 0.29 eV (31%) too low and the 3 recombinations 0.28 eV (22%) too high. In rev-vdW-DF2, 29 differences between them of over 0.2 eV (0.87 on average) were 58% off, and 86% had the right sign. So rev-vdW-DF2 missed our pass mark (0.2 eV and 25%, with differences under 50% off and 85% right in sign). RPBE met it. Trends between faces are barely tested. No measured case had a halogen, a precursor or a large ligand, or was on Mo or a silicide.", "A random 162 steps were searched again on PET-MAD alone, about three times as hard and from another seed. In rev-vdW-DF2 its top was over 0.1 eV lower (about 14% of a typical barrier) in 24, and that much higher in 11. Only 10 of the lower ones were converged saddles that lead to the products, and those were at most 0.5 eV lower.", "As a test of the program alone, VASP made r²SCAN+rVV10 single points on the same structures for 1099 steps of smaller fragments without spin. Its barriers differed from our DFT code's by a mean 0.004 eV (0.6% of their mean size), and by at most 0.03."], "outcome": "The top is a saddle that was converged on DFT's forces, with a negative curvature along its mode. DFT relaxations from its two sides gave the structures before and after it. Those could stop at 0.05 eV/Å, so either may be a shelf and no true minimum.", "top_above_the_reactants_eV": {"rev-vdW-DF2": 1.18, "r²SCAN+rVV10": 1.28, "optB88-vdW": 1.17, "RPBE": 1.22, "range": "0.11 eV, 9% of their mean size (0.11 eV without RPBE)"}, "reaction_energy_eV": {"rev-vdW-DF2": 0.06, "r²SCAN+rVV10": -0.22, "optB88-vdW": -0.07, "RPBE": 0.03, "range": "0.28 eV, of values near zero (0.28 eV without RPBE)", "signs": "differ"}, "rates": {"about": "By transition-state theory, at kT/h over the highest in free energy of the top and the two sides, with no tunnelling, diffusion or count of equivalent paths. Where two fragments meet, a constant is per site, and is to be multiplied by both coverages. The adsorbate's atoms vibrate harmonically on a rigid slab, with imaginary modes and those under 50 cm⁻¹ raised to that, which understates the entropy of what is loosely bound.", "°C": [200, 300, 400], "forward": {"rev-vdW-DF2_zero_point_change_to_the_top_eV": -0.17, "rev-vdW-DF2_prefactor_over_the_top_at_300_°C_per_s": "1.8e+13", "log10_rate_constant_per_s": {"rev-vdW-DF2": [2.3, 4.3, 5.7], "r²SCAN+rVV10": [1.3, 3.5, 5.0], "optB88-vdW": [2.4, 4.4, 5.8], "RPBE": [1.9, 4.0, 5.4], "range": [1.1, 0.9, 0.8], "range_without_RPBE": [1.1, 0.9, 0.8]}}, "backward": {"rev-vdW-DF2_zero_point_change_to_the_top_eV": 0.02, "rev-vdW-DF2_prefactor_over_the_top_at_300_°C_per_s": "3.3e+13", "log10_rate_constant_per_s": {"rev-vdW-DF2": [1.3, 3.5, 5.0], "r²SCAN+rVV10": [-2.7, 0.2, 2.2], "optB88-vdW": [0.0, 2.4, 4.1], "RPBE": [0.6, 2.9, 4.5], "range": [4.0, 3.3, 2.8], "range_without_RPBE": [4.0, 3.3, 2.8]}}}, "in_rev-vdW-DF2": {"apart": {"cyclo[C(CH3)CH2CH2CHCH]*": "C to 1 Hf (×2)", "MeCpH*": "C to 1 Hf (×4); H to 1 Hf", "H*": "H to 1 Hf"}, "along_the_path": {"before": {"eV_against_the_top_on_the_structures_mesh": -1.16, "parting_C10–H12_Å": 1.12, "bonded": "C to 1 Hf (×2)"}, "top": {"eV_against_the_top_on_the_structures_mesh": 0.0, "parting_C10–H12_Å": 1.83, "bonded": "C to 1 Hf (×2); H to 1 Hf"}, "after": {"eV_against_the_top_on_the_structures_mesh": -0.49, "parting_C10–H12_Å": 2.97, "bonded": "C to 1 Hf (×2); H to 1 Hf"}}, "at_the_top": {"bonds_to_the_slab_Å": {"C6–Hf(s)": [2.77], "C8–Hf(s)": [2.68], "H12–Hf(s)": [1.96]}, "own_bonds_Å": {"C1–C5": 1.5, "C5–C6": 1.37, "C6–C8": 1.47, "C8–C10": 1.4, "C5–C13": 1.52, "C10–C13": 1.52}, "bader_charge_e": -0.77, "bader_charges_e": {"C1": 0.02, "C5": -0.12, "C6": -0.13, "C8": -0.21, "C10": 0.01, "C13": 0.03}, "work_function_eV": {"clean": 2.87, "with_it": 2.75}, "d_band_centre_of_the_bonded_atoms_when_clean_eV": 1.44, "largest_move_of_a_slab_atom_Å": 0.13, "wavenumbers_cm-1": "701i 60 65 104 122 170 199 230 267 322 381 528 581 618 658 773 797 819 870 873 925 963 983 1008 1052 1098 1146 1211 1248 1313 1337 1353 1371 1418 1433 1474 1537 2848 2869 2884 2921 2974 3036 3075 3139", "structure_Å": "C1 0.00 0.00 3.13; H2 -0.94 0.35 2.66; H3 -0.13 0.10 4.22; H4 0.81 0.69 2.83; C5 0.32 -1.42 2.77; C6 1.55 -1.95 2.47; H7 2.48 -1.37 2.37; C8 1.53 -3.42 2.53; H9 2.44 -4.02 2.68; C10 0.26 -3.82 2.98; H11 0.10 -4.72 3.57; H12 -0.85 -4.78 1.91; C13 -0.58 -2.57 3.18; H14 -0.82 -2.46 4.26; H15 -1.56 -2.61 2.68; Hf(s) 0.87 -1.04 -0.06; Hf(s) 1.89 -4.04 -0.05; Hf(s) -1.15 -5.07 -0.01"}}, "run_times": ["a search for a fragment's poses with the learned potential PET-MAD (95 atoms): 505 s on 16 vCPUs (AMD EPYC).", "a search for a step's saddles with the learned potential PET-MAD (95 atoms): 552 s on 16 vCPUs (AMD EPYC).", "rev-vdW-DF2 search for a saddle and its ends in our DFT code, with the learned potential PET-MAD choosing the steps, 2 runs (95 atoms): 554 to 2,220 s each on 16 vCPUs (Intel Xeon).", "rev-vdW-DF2 relaxation of a slab in our DFT code (80 atoms): 41 s on 16 vCPUs (AMD EPYC).", "rev-vdW-DF2 single point on a slab in our DFT code, with a search for lower electronic states, 3 runs (80 to 95 atoms): 50 to 641 s each on 16 vCPUs (AMD EPYC, Intel Xeon).", "r²SCAN+rVV10 single point on a slab in our DFT code, with a search for lower electronic states, 2 runs (80 to 95 atoms): 185 to 581 s each on 16 vCPUs (AMD EPYC, Intel Xeon).", "optB88-vdW single point on a slab in our DFT code, with a search for lower electronic states, 2 runs (80 to 95 atoms): 68 to 97 s each on 16 vCPUs (AMD EPYC, Intel Xeon).", "RPBE single point on a slab in our DFT code, with a search for lower electronic states, 2 runs (80 to 95 atoms): 60 to 74 s each on 16 vCPUs (AMD EPYC).", "searches for saddles and their ends with a learned potential, and not DFT (95 atoms): 19 s on one shared H100.", "rev-vdW-DF2 force constants of an adsorbate by finite differences in our DFT code, 3 runs (95 atoms): 908 to 2,067 s each on 16 vCPUs (Intel Xeon)."]}